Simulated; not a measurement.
{"formula": "Sc4NIBr4", "space_group": "C2/m", "property": "band gap", "method": {"name": "HSE06, without phonons or spin–orbit coupling, but for the values that name the coupling", "program": "dft", "known_error": "In our tests HSE06 closed several narrow gaps, of up to 0.3 eV, and an optical one of 0.75 eV. A zero can also be false where the real crystal has a lower symmetry."}, "notes": ["The calculation keeps the crystal's symmetry, so it could miss a gap that needs orbitals or charges to order, or atoms to pair."], "caution": "The crystal's structure or ground state is in some doubt; see the notes after the results.", "values": {"band_gap_eV": 0.0, "band_gap_with_spin_orbit_eV": 0.0}, "structure": {"cell": {"a": 16.649, "b": 3.606, "c": 7.849, "beta": 103.6}, "sites": [["Sc", "4i", 0.132, 0, 0.0657], ["Sc", "4i", 0.5006, 0, 0.1838], ["N", "2a", 0, 0, 0], ["I", "2c", 0, 0, 0.5], ["Br", "4i", 0.3326, 0, 0.1647], ["Br", "4i", 0.3334, 0, 0.6734]], "relaxed_in": "r²SCAN+rVV10", "starting_structure": "a calculated one from the Open Quantum Materials Database"}, "ground_state": {"method": "r²SCAN+rVV10", "program": "dft", "energy_above_hull_meV_per_atom": 23, "band_gap_eV": 0.0, "band_gap_with_spin_orbit_eV": 0.0, "magnetic_order": "none"}, "notes_on_the_results": {"notes": ["The valence and conduction bands overlap, by at least 0.05 eV.", "When HSE06 is made self-consistent with spin–orbit coupling, any gap is still under 0.05 eV.", "The remaining notes are on the crystal's structure and ground state.", "The crystal's strongest bonds, judged by their lengths, formed layers before its relaxation, and now form a three-dimensional network.", "The ground state's bands, in r²SCAN+rVV10, touch or overlap only slightly, and that functional can close a real gap."]}, "run_times": {"this_property": ["HSE06 single point with band energies (10 atoms, 80 k-points, bands at 10 k-points): 29 s on 16 vCPUs (AMD EPYC).", "HSE06+SOC single point with band energies (10 atoms, 80 k-points, bands at 3 k-points): 4.1 min on 32 vCPUs (Intel Xeon).", "Together these used 2.3 vCPU-hours."]}}